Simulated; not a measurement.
{"formula": "Dy3Ga5O12", "space_group": "Ia-3d", "property": "relaxed structure and formation energy", "method": {"name": "r²SCAN", "program": "our DFT code", "known_error": "On compounds of trivalent lanthanides with 4f in the core in our tests, it missed measured volumes by 1.5% and five formation enthalpies by 0.1 eV per atom on average. Its competing phases and elements may have used any of our builds. Put on one zero, their energies agreed within 0.13 meV per atom in nine of ten, but about one magnetic run in fifty ended in another state."}, "notes": ["A learned potential took the relaxation's first steps, and DFT finished it. No distortion of lower symmetry was looked for, except any that an order of spins or orbitals brings, so the crystal may be unstable against one.", "The hull is built from a list of measured and predicted phases of these elements, in the same method. Most of those were relaxed by a learned potential and then loosely by DFT, which in a few left the potential's cell as it was.", "A label such as Ga1 counts that element's sites, in the structure's order.", "Our list of phases has no other structure of this formula, so none was compared.", "Dy is calculated as trivalent, with its 4f electrons held in the core, so their moment and levels are left out. Its PAW file is pslibrary's, regenerated with an added f projector that was set by agreement with VASP.", "Holding 4f in the core leaves false steps in formation energy from one lanthanide to the next. In our tests against measurement, and relative to La₂O₃, the sesquioxides in plain r²SCAN are bound too weakly by 0.4 eV for each Pr, 0.25 for Nd and 0.1 for Sm, and too strongly by up to 0.1 for Tb to Er and 0.2 for Tm. Gd's and Lu's, with 4f in the valence, are 0.15 and 0.2 too weak on that scale. The steps are smaller in alloys. The energy above the hull mostly cancels these steps. A frozen 4f shell overstates the lanthanides' contraction. In our r²SCAN tests against measured cells, insulators' volumes were typically 2% too large with Pr or Nd and 1 to 2% too small with Dy to Tm, against 0.5% too large with Y, La or Lu.", "The gap in r²SCAN is usually too narrow, but the 4f levels that are left out, above all Pr's and Tb's, can really lie inside a wide gap, and make the real one narrower still."], "structure": {"cell": {"a": 12.267}, "sites": [["Dy", "24c", 0.125, 0, 0.25], ["Ga", "16a", 0, 0, 0], ["Ga", "24d", 0.375, 0, 0.25], ["O", "96h", 0.0276, 0.0556, 0.6499]], "relaxed_in": "r²SCAN", "before_relaxation": {"source": "a measured one from the Crystallography Open Database", "space_group": "Ia-3d", "cell": {"a": 12.306}, "sites": [["Dy", "24c", 0.125, 0, 0.25], ["Ga", "16a", 0, 0, 0], ["Ga", "24d", 0.375, 0, 0.25], ["O", "96h", 0.0278, 0.0549, 0.6499]]}}, "values": {"formation_energy_eV_per_atom": -2.84, "energy_above_hull_meV_per_atom": 0, "band_gap_eV": 4.2, "gap_is_direct": true, "least_direct_gap_eV": 4.2, "density_g_per_cm3": 7.4, "volume_Å3_per_atom": 11.54, "magnetic_order_without_4f_moments": "none", "dimensions_of_bonding": 3, "is_polar": false, "nearest_neighbours_Å": {"Ga–O": 1.84, "Dy–O": 2.34}, "neighbours": {"Dy": "8 O (4 at 2.34 and 4 at 2.43 Å)", "Ga1": "6 O at 1.99 Å [GaO₆ octahedron, angles 84 to 96°]", "Ga2": "4 O at 1.84 Å [GaO₄ tetrahedron, angles 99 to 115°]", "O": "2 Ga at 1.84 and 1.99 Å (127° apart) and 2 Dy at 2.34 and 2.43 Å"}, "shortest_distances_of_other_pairs_Å": {"Dy–Ga": 3.07, "Ga–Ga": 3.43, "Dy–Dy": 3.76}, "lowest_mixture_of_other_formulas": [{"formula": "DyGaO3", "space_group": "Pnma", "share_of_atoms": 0.75, "formation_energy_eV_per_atom": -3.03, "structure_is_from": "the Materials Project"}, {"formula": "Ga2O3", "space_group": "C2/m", "share_of_atoms": 0.25, "formation_energy_eV_per_atom": -2.087, "structure_is_from": "the Materials Project"}], "energy_above_that_mixture_meV_per_atom": -46}, "measured": ["Measured at 300 K: a = 12.306 Å (Patzke et al., Zeitschrift für Kristallographie - New Crystal Structures 214, 143, 1999; COD 8101510). The relaxed volume is 0.9% smaller. In the measured cell, the relaxed fractional coordinates put every atom within 0.01 Å of its measured place.", "Measured: density 7.25 g/cm³ (garnet).", "Measured: volume 11.65 Å³/atom (300 K, diffraction)."], "notes_on_the_results": {"notes": ["Through its 8 O, Dy shares edges with 4 Dy and 6 Ga, and corners with 4 Ga. Through its 6 O, Ga1 shares edges with 6 Dy, and corners with 6 Ga (Ga–O–Ga 127°). Through its 4 O, Ga2 shares edges with 2 Dy, and corners with 4 Dy and 4 Ga (Ga–O–Ga 127°).", "The formation energy is relative to hcp Dy (taken without spin, though weak 5d moments would lower that metal by about 20 meV per atom in r²SCAN with 4f frozen), α-Ga and O₂ molecules.", "The relaxed crystal is itself among the listed phases, one from the Materials Project, and the Materials Project or the COD lists a sample in its space group.", "No moments survive from a start with parallel spins.", "The band gap is direct, at Γ."]}, "run_times": {"relaxation_and_ground_state": ["The learned potential PET-OMat, first guess at the structure, which DFT may not use (80 atoms): 10 s on 4 vCPUs (AMD EPYC).", "Our DFT code, r²SCAN single point, 2 runs (80 atoms): 19 s (4×4×4 k-mesh) and 21 s (3×3×3 k-mesh, spin-polarised) on 16 vCPUs (AMD EPYC).", "Our DFT code, r²SCAN relaxation (80 atoms, 3×3×3 k-mesh, 5 steps): 15 s on 16 vCPUs (AMD EPYC).", "Our DFT code, r²SCAN single point with band energies, 3 runs (80 atoms, 3×3×3 k-mesh): from 13 s to 36 s (both of those: bands at 8 k-points) on 16 vCPUs, summing to 70 s.", "Together these used 34 vCPU-minutes."]}}